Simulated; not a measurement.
{"formula": "HgZnTe2", "space_group": "Pmn2_1", "property": "orbital make-up of the electronic states", "method": {"name": "r²SCAN+rVV10, with Löwdin's projections of the states", "program": "our DFT code", "known_error": "In our tests on 61 crystals, our DFT code and VASP agreed within 0.05 eV on a centre and 1 point on a share nine times in ten, but another choice of orbitals often changes a share by 10 to 60% of itself, and typically moves a centre by 0.1 eV, or by 0.3 for an early metal's d and 0.7 for a metal's p."}, "notes": ["Our DFT code projects the states on free atoms' orbitals, made orthogonal by Löwdin's method, and our own script averages over energy, so counts and shares are approximate.", "A shell's centre is the mean energy of the middle 80% of its filled states, over all its element's atoms, and its marks are the means around their 10% and 90% points. Its count includes its share of the bonds, so a formally empty shell has one too.", "In our tests against measurement (in arXiv:1505.05245 and arXiv:2007.11150), r²SCAN put the d states of Zn and Cd 1.6 to 3.2 eV too high.", "Energies are from the valence-band top, and states are counted down to −17 eV. A shell may have gaps between its marks, so its centre is a mean and needn't be a level. Weight in a distant band can pull a mark far out, and the centre too.", "The shares of the highest filled and the lowest empty state are means over any states that are degenerate with them. Those within 0.3 eV can differ, since a flatter band nearby can outweigh that state.", "These states are calculated without spin–orbit coupling, which would split Hg 5d and Te 5p, and could mix or swap the make-up of the band edges.", "The remaining notes are on the crystal's structure and ground state.", "The ground state's two gaps alone don't show whether spin–orbit coupling has inverted the bands.", "With spin–orbit coupling a gap in r²SCAN+rVV10 is usually too narrow, unless the bands are inverted, so it needn't be nearer the real one than the gap without."], "caution": "Some of these results are doubtful; see the notes after them.", "structure": {"cell": {"a": 4.429, "b": 7.731, "c": 7.295}, "sites": [["Hg", "2a", 0, 0.0959, 0], ["Zn", "2a", 0, 0.421, 0.4995], ["Te", "2a", 0, 0.0993, 0.6144], ["Te", "2a", 0, 0.4362, 0.1357]], "relaxed_in": "r²SCAN+rVV10", "starting_structure": "a calculated one from the Alexandria database"}, "values": {"filled_shells": {"Hg 5d": {"electrons_per_atom": 10.0, "centre_eV": -7.11, "lower_mark_eV": -7.4, "upper_mark_eV": -6.3}, "Zn 3d": {"electrons_per_atom": 10.0, "centre_eV": -7.28, "lower_mark_eV": -7.4, "upper_mark_eV": -7.0}, "Te 5s": {"electrons_per_atom": 1.9, "centre_eV": -11.45, "lower_mark_eV": -12.0, "upper_mark_eV": -7.6}, "Te 5p": {"electrons_per_atom": 4.9, "centre_eV": -2.65, "lower_mark_eV": -6.0, "upper_mark_eV": -1.0}}, "shares_within_0.3_eV_of_the_valence_band_top_percent": {"Te 5p": 90, "Hg 5d": 6, "Zn 3d": 1, "the rest": 3}, "shares_within_0.3_eV_of_the_conduction_band_bottom_percent": {"Te 5s": 25, "Te 5p": 16, "the rest": 59}, "shares_of_the_highest_filled_state_percent": {"Te 5p": 91, "Hg 5d": 6, "Zn 3d": 1, "the rest": 2}, "shares_of_the_lowest_empty_state_percent": {"Te 5s": 29, "Te 5p": 5, "the rest": 66}}, "ground_state": {"method": "r²SCAN+rVV10", "program": "our DFT code", "energy_above_hull_meV_per_atom": 18, "magnetic_order": "none"}, "notes_on_the_results": {"notes": ["At the conduction-band bottom the band is so light that few k-points lie near it, so the shares within 0.3 eV of it may be off by 10 points.", "The rest of the states lies in shells that aren't named, such as most elements' outer s, or in no orbital, as between the atoms. At the conduction-band bottom it is so large that the named shells are a poor description. Most metals' empty p shells aren't projected on, so their neighbours' counts and shares take in part of that weight.", "The remaining notes are on the crystal's structure and ground state.", "Another structure of this formula, one built by analogy in space group I-42d, lies 16 meV per atom below the crystal.", "In r²SCAN+rVV10, a gap as narrow as this crystal's is often half the real one, or less."]}, "run_times": {"this_property": ["Our DFT code, r²SCAN+rVV10 single point with density of states (8 atoms, 112 k-points, 728-point k-mesh for the density of states): 33 s on 16 vCPUs (AMD EPYC)."]}}